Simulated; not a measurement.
{"fragment": "SiH3SiH2", "formula": "Si2H5", "covered_by": "(CH3)3CN*, 3 in the cell, or 1.7 a nm²", "face": "Mo(110)", "about": "Part of a network of reactions for the thermal atomic layer deposition of Mo on itself. The slab was cut from the crystal at rev-vdW-DF2's lattice (a = 3.149 Å), and is 6.7 Å thick, with its lowest 50% of atoms held. In rev-vdW-DF2's tests of this slab with Cl, CO and an adatom, a finer k-mesh than the energies' moved an energy of adsorption by up to 0.03 eV (1.5%), a wider cell (where the site was the same) by 0.02 eV (0.8%), and more held layers by 0.02 eV (0.9%), where the percentages are of those energies' mean size. ", "method": "Plane-wave PAW DFT in our DFT code. rev-vdW-DF2 made the structures and vibrations, from starts that learned potentials proposed, and r²SCAN+rVV10, optB88-vdW and RPBE are single points on those structures. optB88-vdW is close kin to rev-vdW-DF2, so their agreement shows little. RPBE has no dispersion, so it binds large fragments too weakly, to the slab and to each other. A star marks what is adsorbed. Energies are electronic, with no zero-point energy unless they say so. PET-MAD ran with D3 dispersion. The slab is Mo100, with its lowest 50 atoms held, in a cell of 1.75 nm² by 25 Å, with a dipole correction. Its k-mesh is 2×2 shifted for structures and 3×3 for energies, which are extrapolated from a Gaussian smearing of 0.2 eV. Each energy had a search for lower electronic states. rev-vdW-DF2's also tested for a magnet, and the other methods have spin only where it found one. In a bond or a structure the slab's atoms are marked (s) and the layer's (l), and z is from the slab's highest atom under the layer alone. Atoms count as bonded within 1.22 times the sum of their covalent radii plus 0.1 Å, and hollows of different stacking aren't told apart. Wavenumbers are with the slab held still, so by the reduced mass the stretch of a bond to one of its atoms is too low, by up to about half where that atom is much the lighter. The layer is held still too, so the stretch of a heavy atom's bond to one of its light atoms can be several times too low. The layer's copies are spectators, and whatever the equation names is added to them. Every structure has that same count, which stay whole on the slab but are arranged anew, and its energy is taken against the layer alone, as its own search arranged it, which needn't be the lowest way. What is added can squeeze the spectators into the rest of a small cell, which can cost more than on a wide face at this coverage. Only a metal atom that is added, bare or in a complex, may bond to spectators, and not if one of its ligands is their like. Any other bond to one counts as another species, and so as another step. Whether such a layer would form, or last at a process's temperature, isn't tested here.", "the_layer_alone_in_rev-vdW-DF2": {"copies_by_their_bonds": {"N to 3 Mo": 3}}, "known_errors": ["Against 9 binding energies of H, O and small molecules on Ru, Rh and Ir, derived from measurements, the mean absolute error was 0.33 eV (29% of the mean size) in rev-vdW-DF2, 0.49 (43%) in r²SCAN+rVV10, 0.33 (29%) in optB88-vdW and 0.29 (25%) in RPBE. In rev-vdW-DF2, all of them were too strong. RPBE's error is mostly that of NH₃ and two alkanes, which it binds too weakly or not at all. In rev-vdW-DF2, 7 differences between them of over 0.2 eV (0.61 on average) were 25% off, and 100% had the right sign. So rev-vdW-DF2 missed our pass mark (0.2 eV and 25%, with differences under 50% off and 85% right in sign). Trends between faces are barely tested. No measured case had a halogen, a precursor or a large ligand, or was on Mo or a compound.", "That check is of clean faces. Among spectators only two values were checked, water's binding among O on Ru and CO's barrier to burning among O on Rh (with 0.44 of a layer, against the measured 0.5), and the mean absolute error was 0.18 eV (20% of the mean size) in rev-vdW-DF2, 0.33 (37%) in r²SCAN+rVV10, 0.18 (21%) in optB88-vdW and 0.27 (30%) in RPBE. These are too few for a pass.", "A lower arrangement may exist. A fragment that is no step's reactant has seldom had such a start.", "Of 161 random states and tops on covered faces, a search twice as long from another seed found one lower by over 0.1 eV for 29 (18%), by 1.12 eV at most, and only a higher one for 25. It found one for 1 of the 2 that had none.", "In 14 random cases with no spin in the narrower cells, VASP's r²SCAN+rVV10 gave the saddles' heights over their two ends within 0.008 eV of this program's on average (1.0% of their mean size), and 0.04 eV at worst."], "search": "The learned potential PET-MAD relaxed 69 starts, and then 32 changes to the lowest. Some were set aside, as it broke up (29 starts). Another learned potential relaxed the lowest again. DFT relaxed 4 of the proposed structures.", "reaction": "2 SiH4(g) → SiH3SiH2* + 1.5 H2(g)", "its_energy_eV": {"covered": {"rev-vdW-DF2": -2.38, "r²SCAN+rVV10": -2.6, "optB88-vdW": -2.26, "RPBE": -1.59, "range": "1.01 eV, 46% of their mean size (0.34 eV without RPBE)", "signs": "agree"}, "clean": {"rev-vdW-DF2": -2.25, "r²SCAN+rVV10": -2.47, "optB88-vdW": -2.1, "RPBE": -1.59}}, "rise_from_the_clean_face_eV": {"rev-vdW-DF2": -0.14, "r²SCAN+rVV10": -0.13, "optB88-vdW": -0.16, "RPBE": 0.01, "range": "0.17 eV, 155% of their mean size (0.03 eV without RPBE)", "signs": "too near zero to tell"}, "in_rev-vdW-DF2": {"bonded": "Si to 3 Mo; H to 1 Mo (×2)", "bonded_on_the_clean_face": "Si to 3 Mo; H to 1 Mo (×2)", "bonds_to_the_slab_Å": {"Si1–Mo(s)": [2.51, 2.55, 2.59], "H2–Mo(s)": [1.87], "H3–Mo(s)": [1.87]}, "own_bonds_Å": {"Si1–H2": 1.69, "Si1–H3": 1.72, "Si1–Si4": 2.35, "Si4–H5": 1.5, "Si4–H6": 1.5, "Si4–H7": 1.5}, "bader_charge_e": -0.54, "bader_charges_e": {"Si1": 0.51, "H2": -0.55, "H3": -0.53, "Si4": 1.97, "H5": -0.65, "H6": -0.65, "H7": -0.65}, "work_function_eV": {"the_layer_alone": 3.92, "with_it": 3.95}, "wavenumbers_cm-1": "58 65 102 172 186 224 393 472 487 497 546 833 908 911 1000 1103 1356 1380 2125 2141 2146", "to_the_nearest_spectators_Å": ["H3–H(l) 2.44", "H6–H(l) 2.88", "H5–H(l) 3.12"], "structure_Å": "Si1 0.00 0.00 1.84; H2 -0.68 -1.55 1.84; H3 -1.50 0.83 1.89; Si4 0.49 0.08 4.13; H5 1.59 -0.90 4.41; H6 0.98 1.45 4.48; H7 -0.68 -0.25 5.00; Mo(s) -0.56 -1.65 -0.03; Mo(s) -1.54 1.04 0.03; Mo(s) 1.30 1.00 -0.07; H(l) -1.10 3.05 2.82; H(l) 2.77 3.00 2.84; H(l) 4.23 -1.72 2.98"}, "notes": ["Some of the clean face's values are from a cell of another width."], "run_times": ["a search for a fragment's layers with the learned potential PET-MAD (226 atoms): 4,236 s on 16 vCPUs (AMD EPYC).", "anneals by molecular dynamics, and relaxations with a learned potential, and not DFT (142 atoms): 165 s on one shared H100.", "relaxations with a learned potential, and not DFT, 2 runs (142 to 149 atoms): 1 to 2 s each on one shared H100.", "rev-vdW-DF2 relaxation of a slab in our DFT code, 8 runs (142 to 149 atoms): 279 to 783 s each on 16 vCPUs (AMD EPYC).", "rev-vdW-DF2 single point on a slab in our DFT code, with a search for lower electronic states, 2 runs (142 atoms): 83 to 881 s each on 16 vCPUs (AMD EPYC).", "a search for a fragment's poses with the learned potential PET-MAD (107 atoms): 154 s on 16 vCPUs (AMD EPYC).", "a search for a fragment's poses among spectators with the learned potential PET-MAD (149 atoms): 498 s on 16 vCPUs (Intel Xeon).", "r²SCAN+rVV10 single point on a slab in our DFT code, with a search for lower electronic states, 2 runs (142 to 149 atoms): 292 to 296 s each on 16 vCPUs (AMD EPYC).", "optB88-vdW single point on a slab in our DFT code, with a search for lower electronic states, 2 runs (142 to 149 atoms): 107 to 196 s each on 16 vCPUs (AMD EPYC, Intel Xeon).", "RPBE single point on a slab in our DFT code, with a search for lower electronic states, 2 runs (142 to 149 atoms): 93 to 97 s each on 16 vCPUs (AMD EPYC).", "a run of our DFT code that needed more memory (149 atoms): 545 s on 16 vCPUs (Intel Xeon).", "rev-vdW-DF2 single point on a slab in our DFT code, with a search for lower electronic states (149 atoms): 329 s on 32 vCPUs (Intel Xeon).", "rev-vdW-DF2 force constants of an adsorbate by finite differences in our DFT code, 2 runs (149 atoms): 932 to 2,386 s each on 16 vCPUs (Intel Xeon)."]}